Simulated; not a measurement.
{"material": "amorphous Si₉₀La₁₀ oxide", "family": "silicate glasses and oxynitrides", "design": {"base": "Si", "second": "La", "second_percent": 10, "third": null, "third_percent": 0, "fourth": null, "fourth_percent": 0, "nitrogen": 0}, "nominal_atomic_percent": {"La": 3.39, "O": 66.1, "Si": 30.51}, "method": "The learned potential PET-MAD-S 1.6 cooled 6 melts of about 100 atoms (starting temperature 4100 to 4500 K) at 91 to 99 K/ps, with its pressure corrected to DFT's, to 45% of their starting temperature, and then to 300 K in a few ps. r²SCAN+rVV10 then relaxed each glass's atoms and volume at 0 K. Springs kept the hot anions from pairing. So fast a quench leaves more disorder than a real glass has, and the composition may really crystallise or unmix. VASP then calculated the cells in r²SCAN+rVV10 at one k-point, without spin. A cell counts as relaxed if no force is over 0.15 eV/Å. A learned potential proposes how the ions follow a strain or a field, and directions in which it slides are pinned. That can leave one cell's modulus a fifth too high. The moduli are Voigt's averages, an upper bound. Neighbours are counted within 1.32 times the cation's usual distance to its three nearest anions, and their means are over the cations. The mean bond length averages each kind of bond's median. The formation energy is from the elements' crystals and molecules, whose runs had their own cutoff and k-meshes, with no correction. ε∞ and the Born charges are plain r²SCAN's. The spectrum is VASP's r²SCAN+U, with a U of 3 eV on La's 4f shell, in Dudarev's form. It is of independent electrons on a 2×2×2 mesh, with the empty bands raised by HSE06's shift from r²SCAN+U's levels. Tauc's line is fitted where α is 30,000 to 200,000 per cm, and no gap is given where it ends well below the cells' lowest transitions. The index is at 633 nm, from ε∞ in a finite field, with that spectrum's dispersion.", "check_against_measurements": {"summary": "Against measurements on dense films and bulk glasses of oxides and oxynitrides, this method's mean error, and its root-mean-square error in a change, were: density 1% low and 5% (45 cases); Young's modulus 18% low and 21% (29 cases); index 1% high and 3% (34 cases); dielectric constant κ 3% low and 37% (76 cases); Tauc gap 13% low and 23% (31 cases, and 1 with no value). Over amorphous materials of all sorts, they were 1% high and 2% for 50 bond lengths, and 1% high and 13% for 53 coordination numbers. No formation energy or thermal conductivity was compared. Those cases had no U on La, so the Tauc gap and the index with it haven't been compared with measurements.", "properties": {"density": {"bar": "met", "least_change_taken_as_resolved": "12%"}, "Young's modulus": {"bar": "missed, with an error in a change of 21% (23% among films), against a bar of 11% and 64% for predicting no change", "least_change_taken_as_resolved": "26%"}, "refractive index": {"bar": "missed, with an error in a change of 4.1% among films, against a bar of 3.5% and 19% for predicting no change", "least_change_taken_as_resolved": "7%"}, "dielectric constant κ": {"bar": "missed, with an error in a change of 37% (45% among films), against a bar of 15% and 90% for predicting no change", "least_change_taken_as_resolved": "57%"}, "Tauc gap": {"bar": "missed, with an error in a change of 23%, against a bar of 9% and 39% for predicting no change", "least_change_taken_as_resolved": "26%"}, "mean bond length": {"bar": "missed, with an error in a change of 2.7% among films, against a bar of 2% and 22% for predicting no change", "least_change_taken_as_resolved": "4%"}, "mean coordination number": {"bar": "missed, with an error in a change of 13% (15% among films), against a bar of 10% and 69% for predicting no change", "least_change_taken_as_resolved": "17%"}}}, "density_g_per_cm3": {"mean": 2.691, "standard_error": 0.072, "cells": 6}, "youngs_modulus_gpa": {"mean": 64.903, "standard_error": 1.918, "cells": 6}, "refractive_index": {"mean": 1.531, "standard_error": 0.019, "cells": 4}, "static_dielectric_constant": {"mean": 5.958, "standard_error": 0.812, "cells": 4}, "tauc_gap_ev": {"mean": 6.755, "standard_error": 0.078, "cells": 4}, "mean_coordination": {"mean": 4.167, "standard_error": 0.026, "cells": 6}, "mean_bond_length_angstrom": {"mean": 1.735, "standard_error": 0.015, "cells": 6}, "formation_energy_ev_per_atom": {"mean": -3.043, "standard_error": 0.017, "cells": 6}, "reuss_lower_bound_on_youngs_modulus_gpa": 56.288, "neighbours": {"La": {"O": {"number": 5.65, "median_distance_angstrom": 2.473}}, "O": {"La": {"number": 0.285, "median_distance_angstrom": 2.473}, "Si": {"number": 1.851, "median_distance_angstrom": 1.621}}, "Si": {"O": {"number": 4.005, "median_distance_angstrom": 1.621}}}, "spectrum": {"note": "Near and below the gap it includes the defect states that so fast a quench leaves.", "photon_energy_ev": [5.8, 6.3, 6.8, 7.3, 7.8, 8.3, 8.8, 9.3, 9.8], "epsilon_2": [0.0, 0.01, 0.043, 0.105, 0.303, 0.57, 0.882, 1.078, 1.268]}, "notes_on_the_results": {"remarks": ["HSE06's highest filled and lowest empty levels at Γ, which may be a defect's, lie 6.41, 6.09, 5.99, 5.96 eV apart in the cells. It puts the six levels on each side of the gap 1.17 eV further apart, on average, than r²SCAN+U does.", "Tauc's line is fitted to the cells' mean r²SCAN+U spectrum of independent electrons, raised by that much, where α is 30,000 to 200,000 cm⁻¹. α first reaches 10,000 cm⁻¹ at 6.95 eV and 100,000 cm⁻¹ at 8.10 eV.", "The cells' own indices are 1.524, 1.480, 1.561, 1.557, and those cells' mean density is 2.699 g/cm³."]}, "run_times": ["melt and quench on the learned potential PET-MAD-S 1.6 (with VASP's single points, to correct its pressure), 4 runs (98 to 103 atoms): 4,999 to 6,422 s each on 4 vCPUs (AMD EPYC, Intel Xeon).", "r²SCAN+rVV10 relaxation in VASP, 6 runs (98 to 103 atoms): 301 to 1,398 s each on 16 vCPUs (AMD EPYC, Intel Xeon).", "r²SCAN response to a field in VASP, 4 runs (98 to 100 atoms): 1,085 to 1,617 s each on 16 vCPUs (AMD EPYC, Intel Xeon).", "r²SCAN+rVV10 force constants in VASP, 4 runs (98 to 100 atoms): 487 to 1,025 s each on 16 vCPUs (AMD EPYC, Intel Xeon).", "r²SCAN+rVV10 elastic constants in VASP, 6 runs (98 to 103 atoms): 761 to 1,522 s each on 16 vCPUs (AMD EPYC, Intel Xeon).", "HSE06 levels in VASP, 4 runs (98 to 100 atoms): 157 to 402 s each on 16 vCPUs (AMD EPYC, Intel Xeon).", "melt and quench on the learned potential PET-MAD-S 1.6, 2 runs (98 to 100 atoms): 2,945 to 3,205 s each on 4 vCPUs (Intel Xeon).", "r²SCAN+U levels in VASP, 4 runs (98 to 100 atoms): 127 to 193 s each on 4 vCPUs (AMD EPYC, Intel Xeon).", "r²SCAN+U optical spectrum in VASP, 4 runs (98 to 100 atoms): 412 to 739 s each on 16 vCPUs (AMD EPYC, Intel Xeon)."]}